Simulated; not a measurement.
{"series": "on TiN(111), with a full layer of NH in the places of the next N: AlL₃ binds at N–H and loses L as HL", "what_changes": "the ligand L", "about": "These values are gathered from the members' own records, and the series may have further members that aren't given here. A pair of members is compared in the methods that have both. The methods disagree on it if two put it in opposite orders, each by more than any stated margin, and it's otherwise too close to tell if one is within that margin. Signs are counted likewise. A percentage is null where the mean size is within the margin. Agreement between methods doesn't show that they're right.", "quantities": [{"quantity": "the barrier from the lowest earlier minimum on the surface to the saddle, in eV", "methods_and_checks": ["Plane-wave PAW DFT on slabs in the DFT code, with no zero-point terms. A learned potential proposed the structures, r²SCAN+rVV10 converged them, and any other method is a single point on those. This sort of step missed our check against measurements. Against 4 measured apparent activation energies, of silanes with silica's OH and of water with Al–CH₃, with zero-point terms added, r²SCAN+rVV10 was off by 0.27 eV on average (31% of their mean size), and too low in 2. On the same structures the error was 0.26 eV (30%) in HSE06-D3(BJ), 0.28 eV (33%) in rev-vdW-DF2, 0.48 eV (56%) in RPBE. Of 5 differences over 0.3 eV between those cases, r²SCAN+rVV10 had the right sign in 3, and was off by 0.45 eV (55%) on average. One reference was measured in supercritical CO₂, and one is our slope through two measured rates. No barrier of a metal precursor, or on a nitride, was checked. As a rough test of energies, one molecule's ligand exchanges in r²SCAN+rVV10 released this share of a whole cycle's measured heat, which includes the film's condensation: 72% for Al₂O₃. RPBE has no dispersion term, so can put a state that dispersion binds, as it does a large adsorbed molecule, far too high. The methods' agreement is therefore also counted without it."], "members": [{"member": "Cl (monomer)", "note": "Its own record lists a doubt. ", "r²SCAN+rVV10": 0.94, "rev-vdW-DF2": 0.86, "RPBE": 0.98}, {"member": "Me (monomer)", "r²SCAN+rVV10": 0.67, "rev-vdW-DF2": 0.64, "RPBE": 0.77}], "agreement": {"margin": 0.03, "all methods but RPBE": {"on_each_member's_sign": {"agree": 2, "disagree": 0}, "on_each_pair's_order": {"agree": 1, "disagree": 0}}, "all methods": {"on_each_member's_sign": {"agree": 2, "disagree": 0}, "on_each_pair's_order": {"agree": 1, "disagree": 0}}, "rev-vdW-DF2 against r²SCAN+rVV10": {"on_each_member's_sign": {"agree": 2, "disagree": 0}, "on_each_pair's_order": {"agree": 1, "disagree": 0}, "mean_difference": -0.055, "mean_absolute_difference_as_percent_of_the_mean_size": 6.8, "mean_absolute_difference_in_changes_between_members_as_percent_of_their_mean_size": 18.5}, "RPBE against r²SCAN+rVV10": {"on_each_member's_sign": {"agree": 2, "disagree": 0}, "on_each_pair's_order": {"agree": 1, "disagree": 0}, "mean_difference": 0.07, "mean_absolute_difference_as_percent_of_the_mean_size": 8.7, "mean_absolute_difference_in_changes_between_members_as_percent_of_their_mean_size": 22.2}}}, {"quantity": "the largest rise on the whole way from the reactants to the products, any desorption included, in eV", "methods_and_checks": ["Plane-wave PAW DFT on slabs in the DFT code, with no zero-point terms. A learned potential proposed the structures, r²SCAN+rVV10 converged them, and any other method is a single point on those. This sort of step missed our check against measurements. Against 4 measured apparent activation energies, of silanes with silica's OH and of water with Al–CH₃, with zero-point terms added, r²SCAN+rVV10 was off by 0.27 eV on average (31% of their mean size), and too low in 2. On the same structures the error was 0.26 eV (30%) in HSE06-D3(BJ), 0.28 eV (33%) in rev-vdW-DF2, 0.48 eV (56%) in RPBE. Of 5 differences over 0.3 eV between those cases, r²SCAN+rVV10 had the right sign in 3, and was off by 0.45 eV (55%) on average. One reference was measured in supercritical CO₂, and one is our slope through two measured rates. No barrier of a metal precursor, or on a nitride, was checked. As a rough test of energies, one molecule's ligand exchanges in r²SCAN+rVV10 released this share of a whole cycle's measured heat, which includes the film's condensation: 72% for Al₂O₃. RPBE has no dispersion term, so can put a state that dispersion binds, as it does a large adsorbed molecule, far too high. The methods' agreement is therefore also counted without it."], "members": [{"member": "Cl (monomer)", "note": "Its own record lists a doubt. ", "r²SCAN+rVV10": 1.2, "rev-vdW-DF2": 1.07, "RPBE": 0.98}, {"member": "Me (monomer)", "r²SCAN+rVV10": 0.67, "rev-vdW-DF2": 0.64, "RPBE": 1.03}], "agreement": {"margin": 0.03, "all methods but RPBE": {"on_each_member's_sign": {"agree": 2, "disagree": 0}, "on_each_pair's_order": {"agree": 1, "disagree": 0}}, "all methods": {"on_each_member's_sign": {"agree": 2, "disagree": 0}, "on_each_pair's_order": {"agree": 0, "disagree": 1}}, "rev-vdW-DF2 against r²SCAN+rVV10": {"on_each_member's_sign": {"agree": 2, "disagree": 0}, "on_each_pair's_order": {"agree": 1, "disagree": 0}, "mean_difference": -0.08, "mean_absolute_difference_as_percent_of_the_mean_size": 8.6, "mean_absolute_difference_in_changes_between_members_as_percent_of_their_mean_size": 18.9}, "RPBE against r²SCAN+rVV10": {"on_each_member's_sign": {"agree": 2, "disagree": 0}, "on_each_pair's_order": {"agree": 0, "disagree": 1}, "mean_difference": 0.07, "mean_absolute_difference_as_percent_of_the_mean_size": 31.0, "mean_absolute_difference_in_changes_between_members_as_percent_of_their_mean_size": 109.4}}}, {"quantity": "the saddle's energy from the gas, in eV", "methods_and_checks": ["Plane-wave PAW DFT on slabs in the DFT code, with no zero-point terms. A learned potential proposed the structures, r²SCAN+rVV10 converged them, and any other method is a single point on those. This sort of step missed our check against measurements. Against 4 measured apparent activation energies, of silanes with silica's OH and of water with Al–CH₃, with zero-point terms added, r²SCAN+rVV10 was off by 0.27 eV on average (31% of their mean size), and too low in 2. On the same structures the error was 0.26 eV (30%) in HSE06-D3(BJ), 0.28 eV (33%) in rev-vdW-DF2, 0.48 eV (56%) in RPBE. Of 5 differences over 0.3 eV between those cases, r²SCAN+rVV10 had the right sign in 3, and was off by 0.45 eV (55%) on average. One reference was measured in supercritical CO₂, and one is our slope through two measured rates. No barrier of a metal precursor, or on a nitride, was checked. As a rough test of energies, one molecule's ligand exchanges in r²SCAN+rVV10 released this share of a whole cycle's measured heat, which includes the film's condensation: 72% for Al₂O₃. RPBE has no dispersion term, so can put a state that dispersion binds, as it does a large adsorbed molecule, far too high. The methods' agreement is therefore also counted without it."], "members": [{"member": "Cl (monomer)", "note": "Its own record lists a doubt. ", "r²SCAN+rVV10": -1.11, "rev-vdW-DF2": -0.98, "RPBE": 0.19}, {"member": "Me (monomer)", "r²SCAN+rVV10": -0.33, "rev-vdW-DF2": -0.16, "RPBE": 1.03}], "agreement": {"margin": 0.03, "all methods but RPBE": {"on_each_member's_sign": {"agree": 2, "disagree": 0}, "on_each_pair's_order": {"agree": 1, "disagree": 0}}, "all methods": {"on_each_member's_sign": {"agree": 0, "disagree": 2}, "on_each_pair's_order": {"agree": 1, "disagree": 0}}, "rev-vdW-DF2 against r²SCAN+rVV10": {"on_each_member's_sign": {"agree": 2, "disagree": 0}, "on_each_pair's_order": {"agree": 1, "disagree": 0}, "mean_difference": 0.15, "mean_absolute_difference_as_percent_of_the_mean_size": 20.8, "mean_absolute_difference_in_changes_between_members_as_percent_of_their_mean_size": 5.1}, "RPBE against r²SCAN+rVV10": {"on_each_member's_sign": {"agree": 0, "disagree": 2}, "on_each_pair's_order": {"agree": 1, "disagree": 0}, "mean_difference": 1.33, "mean_absolute_difference_as_percent_of_the_mean_size": 184.7, "mean_absolute_difference_in_changes_between_members_as_percent_of_their_mean_size": 7.7}}}, {"quantity": "the adsorption energy, in eV", "methods_and_checks": ["Plane-wave PAW DFT on slabs in the DFT code, with no zero-point terms. A learned potential proposed the structures, r²SCAN+rVV10 converged them, and any other method is a single point on those. This sort of step missed our check against measurements. Against 4 measured apparent activation energies, of silanes with silica's OH and of water with Al–CH₃, with zero-point terms added, r²SCAN+rVV10 was off by 0.27 eV on average (31% of their mean size), and too low in 2. On the same structures the error was 0.26 eV (30%) in HSE06-D3(BJ), 0.28 eV (33%) in rev-vdW-DF2, 0.48 eV (56%) in RPBE. Of 5 differences over 0.3 eV between those cases, r²SCAN+rVV10 had the right sign in 3, and was off by 0.45 eV (55%) on average. One reference was measured in supercritical CO₂, and one is our slope through two measured rates. No barrier of a metal precursor, or on a nitride, was checked. As a rough test of energies, one molecule's ligand exchanges in r²SCAN+rVV10 released this share of a whole cycle's measured heat, which includes the film's condensation: 72% for Al₂O₃. RPBE has no dispersion term, so can put a state that dispersion binds, as it does a large adsorbed molecule, far too high. The methods' agreement is therefore also counted without it."], "members": [{"member": "Cl (monomer)", "note": "Its own record lists a doubt. ", "r²SCAN+rVV10": -2.04, "rev-vdW-DF2": -1.84, "RPBE": -0.8}, {"member": "Me (monomer)", "r²SCAN+rVV10": -1.0, "rev-vdW-DF2": -0.8, "RPBE": 0.26}], "agreement": {"margin": 0.03, "all methods but RPBE": {"on_each_member's_sign": {"agree": 2, "disagree": 0}, "on_each_pair's_order": {"agree": 1, "disagree": 0}}, "all methods": {"on_each_member's_sign": {"agree": 1, "disagree": 1}, "on_each_pair's_order": {"agree": 1, "disagree": 0}}, "rev-vdW-DF2 against r²SCAN+rVV10": {"on_each_member's_sign": {"agree": 2, "disagree": 0}, "on_each_pair's_order": {"agree": 1, "disagree": 0}, "mean_difference": 0.2, "mean_absolute_difference_as_percent_of_the_mean_size": 13.2, "mean_absolute_difference_in_changes_between_members_as_percent_of_their_mean_size": 0.0}, "RPBE against r²SCAN+rVV10": {"on_each_member's_sign": {"agree": 1, "disagree": 1}, "on_each_pair's_order": {"agree": 1, "disagree": 0}, "mean_difference": 1.25, "mean_absolute_difference_as_percent_of_the_mean_size": 82.2, "mean_absolute_difference_in_changes_between_members_as_percent_of_their_mean_size": 1.9}}}, {"quantity": "the reaction energy, in eV", "methods_and_checks": ["Plane-wave PAW DFT on slabs in the DFT code, with no zero-point terms. A learned potential proposed the structures, r²SCAN+rVV10 converged them, and any other method is a single point on those. This sort of step missed our check against measurements. Against 4 measured apparent activation energies, of silanes with silica's OH and of water with Al–CH₃, with zero-point terms added, r²SCAN+rVV10 was off by 0.27 eV on average (31% of their mean size), and too low in 2. On the same structures the error was 0.26 eV (30%) in HSE06-D3(BJ), 0.28 eV (33%) in rev-vdW-DF2, 0.48 eV (56%) in RPBE. Of 5 differences over 0.3 eV between those cases, r²SCAN+rVV10 had the right sign in 3, and was off by 0.45 eV (55%) on average. One reference was measured in supercritical CO₂, and one is our slope through two measured rates. No barrier of a metal precursor, or on a nitride, was checked. As a rough test of energies, one molecule's ligand exchanges in r²SCAN+rVV10 released this share of a whole cycle's measured heat, which includes the film's condensation: 72% for Al₂O₃. RPBE has no dispersion term, so can put a state that dispersion binds, as it does a large adsorbed molecule, far too high. The methods' agreement is therefore also counted without it."], "members": [{"member": "Cl (monomer)", "note": "Its own record lists a doubt. ", "r²SCAN+rVV10": -0.85, "rev-vdW-DF2": -0.77, "RPBE": -0.14}, {"member": "Me (monomer)", "r²SCAN+rVV10": -1.94, "rev-vdW-DF2": -1.78, "RPBE": -1.09}], "agreement": {"margin": 0.03, "all methods but RPBE": {"on_each_member's_sign": {"agree": 2, "disagree": 0}, "on_each_pair's_order": {"agree": 1, "disagree": 0}}, "all methods": {"on_each_member's_sign": {"agree": 2, "disagree": 0}, "on_each_pair's_order": {"agree": 1, "disagree": 0}}, "rev-vdW-DF2 against r²SCAN+rVV10": {"on_each_member's_sign": {"agree": 2, "disagree": 0}, "on_each_pair's_order": {"agree": 1, "disagree": 0}, "mean_difference": 0.12, "mean_absolute_difference_as_percent_of_the_mean_size": 8.6, "mean_absolute_difference_in_changes_between_members_as_percent_of_their_mean_size": 7.3}, "RPBE against r²SCAN+rVV10": {"on_each_member's_sign": {"agree": 2, "disagree": 0}, "on_each_pair's_order": {"agree": 1, "disagree": 0}, "mean_difference": 0.78, "mean_absolute_difference_as_percent_of_the_mean_size": 55.9, "mean_absolute_difference_in_changes_between_members_as_percent_of_their_mean_size": 12.8}}}]}